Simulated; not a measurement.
{"formula": "Sr2InS4", "space_group": "P-1", "property": "spin–orbit splittings at the band edges", "method": {"name": "r²SCAN with spin–orbit coupling", "program": "dft", "known_error": "In our tests on 11 semiconductors with no atom heavier than tellurium, r²SCAN's split-off energies were typically 5% under the measured ones (in Carrier and Wei, arXiv:cond-mat/0403409), while its gaps are usually too narrow, and its spin splittings have had only one test against measurement (Sakano et al., arXiv:1205.3005)."}, "notes": ["The bands, and so the gap, were made self-consistent with spin–orbit coupling, with no atom moved.", "The crystal has an inversion, which with time reversal keeps every level twofold, so no band's spins are split.", "Coordinates of k are in the reciprocal axes of the conventional cell.", "The remaining notes are on the crystal's structure and ground state.", "The gap in r²SCAN+rVV10 is typically 20 to 30% too narrow, by our tests."], "values": {"r²SCAN_gap_without_the_coupling_eV": 2.0, "r²SCAN_gap_with_the_coupling_eV": 2.0, "valence_top_at": "near k = (0.48, 0, −0.33)", "conduction_bottom_at": "zone-boundary point k = (0.5, 0, 0)", "valence_spin_splitting_meV": 0, "valence_spin_splitting_coefficient_α_eV_Å": 0, "conduction_spin_splitting_meV": 0, "conduction_spin_splitting_coefficient_α_eV_Å": 0}, "structure": {"cell": {"a": 5.931, "b": 9.627, "c": 12.703, "alpha": 104.1, "beta": 90.37, "gamma": 90.69}, "sites": [["Sr", "2i", 0.2405, 0.0827, 0.3755], ["Sr", "2i", 0.2527, 0.6223, 0.4789], ["Sr", "2i", 0.2561, 0.4252, 0.108], ["Sr", "2i", 0.2593, 0.884, 0.8438], ["In", "2i", 0.1689, 0.8043, 0.1067], ["In", "2i", 0.3148, 0.2115, 0.6975], ["S", "2i", 0.072, 0.3571, 0.3105], ["S", "2i", 0.2423, 0.3339, 0.5587], ["S", "2i", 0.2441, 0.0532, 0.1157], ["S", "2i", 0.2458, 0.6199, 0.9445], ["S", "2i", 0.2532, 0.2109, 0.8871], ["S", "2i", 0.2595, 0.9508, 0.6078], ["S", "2i", 0.2593, 0.7444, 0.2806], ["S", "2i", 0.4279, 0.3566, 0.3103]], "relaxed_in": "r²SCAN+rVV10", "starting_structure": "a guess, made by putting other elements into another crystal's structure, and relaxing or resizing it with learned potentials"}, "ground_state": {"method": "r²SCAN+rVV10", "program": "dft", "energy_above_hull_meV_per_atom": 34, "magnetic_order": "none"}, "notes_on_the_results": {"notes": ["Without the coupling, neither edge is a threefold level that lies clear of the other bands, so no split-off energy is given."]}, "run_times": {"this_property": ["r²SCAN single point, 2 runs (28 atoms): 9 s (16 k-points) and 33 s (64 k-points) on 16 vCPUs.", "r²SCAN single point with band energies, 3 runs (28 atoms, 16 k-points): from 23 s (bands at 45 k-points) to 34 s (bands at 85 k-points) on 16 vCPUs (AMD EPYC), summing to 81 s.", "r²SCAN+SOC single point with band energies (28 atoms, 16 k-points, with a search for the band edges over many further k-points): 55 s on 16 vCPUs (AMD EPYC).", "Together these used 47 vCPU-minutes."]}}